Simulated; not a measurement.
{"subject": "Segregation of P in place of Ti to the (101) twin boundary of TiSi2 (C54)", "series": ["Guests in place of Ti at the (101) twin boundary of TiSi2 (C54), in which the guest changes", "P in place of Ti at the grain boundaries of TiSi2 (C54), in which the boundary changes"], "method": "Plane-wave PAW r²SCAN, at a cutoff of 360 eV, with no spin–orbit coupling, zero-point energy or entropy. The periodic cell has 168 sites and one guest for every 0.80 nm² of the boundary, 9.6 Å from its images. Its size is fixed, and its second boundary, whose atoms are held, is 14.5 Å away. The learned potential PET-MAD proposed forms at the boundary from 24 starts. r²SCAN relaxed 3 of those forms, mostly the likeliest to be lowest. The perfect crystal, in a cell of 96 sites, was searched likewise. Throughout, the perfect crystal included, the guest replaces one Ti atom. It may prefer another sort of site, which isn't compared here. A guest beside a vacancy wasn't tried, and a large one may lie lower there. Relaxations ran to 0.015 eV/Å, looser than the program's default, on 6 k-points with a Gaussian smearing of 0.25 eV. Each energy is a single point on 24 k-points, at a smearing of 0.15 eV, with a search for lower electronic states, extrapolated to no smearing. In those the program solves a few k-points and interpolates to the rest, which isn't its default, and the search's trials take a coarser mesh. The other cells' meshes are about as dense. The other methods are such single points on r²SCAN's lowest structures, scaled to their own volume of TiSi2: PBEsol (330 eV, lengths × 0.996) and RPBE (330 eV, lengths × 1.0114). Neighbours are an element's atoms up to 1.25 times as far as its nearest. A segregation energy is a form's energy less that of the guest's lowest form in the perfect crystal, so a negative one means that the boundary binds it. Whether the guest would dissolve or precipitate isn't tested.", "known_errors": "In our tests on 6 cases in conducting compounds, twice the area moved the lowest segregation energy by 0.03 eV on average (3% of the mean size, and at most 0.05 eV), and the change in the work of separation by 0.02 eV on average (2% of the mean size, and at most 0.03 eV). Harder searches on other potentials found a form over 0.05 eV lower, in the bulk or at the boundary, in 1 of 20 random cases, and on the faces in 1 of 20. The wider cells were of NiAl, RuAl and TiN, the searches were in those, ZrN and TaN, and neither had a silicide or an antisite.", "lab_check": "Too few measurements could be compared to pass or fail our segregation energies in conducting compounds. Against the only one, a loosely measured free energy in NiAl, r²SCAN bound the guest too strongly, by 438% of the measured size.", "clean_boundary": {"method": "r²SCAN", "crystal": "C54", "disorientation_deg": 58.59, "energy_J_m2": 0.306, "excess_volume_A": -0.12, "work_of_separation_J_m2": 3.55, "roomiest_hole_radius_A": 1.76, "roomiest_hole_radius_in_the_bulk_A": 1.74, "repeat_in_coincidence_cells": 1, "found_by": "A search of 928 trials on interatomic potentials, ranked by the learned PET-MAD, varied the grains' slide, the boundary's number of atoms and its repeat, at the crystal's composition. r²SCAN relaxed the lowest candidates, and this is the lowest of those that ended soundly, or the simplest that ties with it."}, "in_the_perfect_crystal": [{"form": "in place of Ti", "r²SCAN": {"site_without_the_guest": {"neighbours": "10 Si at a mean 2.67 Å and 4 Ti at a mean 3.19 Å", "Voronoi_volume_A3": 14.0}, "guest_off_that_site_A": 0.76, "guest_to_neighbours_A": {"Si": [2.21, 2.21], "Ti": [2.7, 2.73]}, "guest_Voronoi_volume_A3": 15.2, "largest_move_of_the_host_A": 0.27, "guest_Bader_charge_e": -1.41}}], "at_the_boundary": [{"form": "in place of Ti, 2.4 Å from the plane (the roomiest site)", "such_places_per_nm2": 9.95, "r²SCAN": {"site_without_the_guest": {"neighbours": "10 Si at a mean 2.67 Å and 4 Ti at a mean 3.19 Å", "Voronoi_volume_A3": 14.1}, "guest_off_that_site_A": 0.76, "guest_to_neighbours_A": {"Si": [2.22, 2.22], "Ti": [2.69, 2.79]}, "guest_Voronoi_volume_A3": 15.0, "largest_move_of_the_host_A": 0.27, "guest_Bader_charge_e": -1.37, "segregation_energy_eV": -0.56}}, {"form": "in place of Ti, on the plane (the tightest site)", "such_places_per_nm2": 4.98, "r²SCAN": {"site_without_the_guest": {"neighbours": "10 Si at a mean 2.63 Å and 4 Ti at a mean 3.15 Å", "Voronoi_volume_A3": 13.5}, "guest_off_that_site_A": 0.75, "guest_to_neighbours_A": {"Si": [2.3, 2.48, 2.48, 2.49, 2.65, 2.65], "Ti": [2.44]}, "guest_Voronoi_volume_A3": 13.8, "largest_move_of_the_host_A": 0.28, "guest_Bader_charge_e": -1.11, "segregation_energy_eV": 0.06}}], "lowest_form": {"segregation_energy_eV": {"r²SCAN": -0.56, "PBEsol": -0.54, "RPBE": -0.52}, "agreement": "The methods agree on the sign. In r²SCAN, PBEsol and RPBE the boundary binds the guest. They span 0.04 eV, or 7% of the largest."}, "cohesion": {"method": "The cell is parted at the weakest cut that was found for the clean boundary (others may be as weak) by 13 Å of vacuum, with a dipole correction, and relaxed. The change in the work of separation is the guest's energy on the faces less that in its lowest form at the boundary (Rice and Wang's measure), so a positive one strengthens it and a negative one embrittles it. This is ideal brittle parting, with no plasticity, and it matters only as far as the guest gathers there. r²SCAN relaxed 2 of the potential's forms on the faces.", "lab_check": "Too few measurements could be compared to pass or fail our changes to cohesion in conducting compounds. r²SCAN had the right sign for 0 of 2 guests that mechanical tests find to strengthen NiAl's boundaries, or for 2 of 2 with the guest left where the cut finds it. No other compound was checked.", "doubts": ["Some of these results are doubtful; see the notes after them."], "with_the_guest_in_its_lowest_form_on_or_just_under_either_face": {"form": "1.2 Å beyond the outermost plane of a face that ends in Si and Ti, with one Ti site left empty 2.0 Å away", "r²SCAN": {"site_without_the_guest": {"neighbours": "7 Si at a mean 2.59 Å and 3 Ti at a mean 3.13 Å"}, "guest_off_that_site_A": 1.97, "guest_to_neighbours_A": {"Si": [2.16], "Ti": [2.57, 2.64]}, "largest_move_of_the_host_A": 0.84, "guest_Bader_charge_e": -1.28, "change_in_work_function_eV": 0.4}}, "with_the_guest_left_where_that_cut_finds_it": "That cut misses the guest, which stays 2.4 Å under a face.", "notes_on_the_results": {"doubts": ["The host's moves on the faces count from a stored cell, which moves by up to 0.6 Å with no guest.", "In r²SCAN, on the faces, the cell without the guest is magnetic, which may be an artefact."]}}, "structure": {"about": "The lowest form at the boundary, relaxed in r²SCAN, in Å, from the guest outwards. The boundary is normal to z.", "cell": [[8.228, 4.885, 0.0], [-8.228, 4.885, 0.0], [0.0, 0.0, 28.94]], "atoms": "P 0.00 0.00 0.00; Si 0.81 -2.02 0.42; Si -1.00 -0.73 -1.85; Ti 1.98 -0.69 -1.68; Ti -2.09 -1.81 0.41; Si 1.35 1.78 -1.78; Si 2.83 0.61 0.39; Si -1.54 -0.37 2.47; Si -1.52 1.88 -1.71; Si 1.39 -0.55 2.57; Si 0.58 2.95 0.47; Si -2.97 0.63 0.45; Si -0.70 1.94 2.32; Ti 2.02 1.89 2.47; Si -0.71 -2.76 2.42; Ti -2.15 3.08 0.48; Si 1.24 -3.15 -1.73; Si 3.32 -1.85 0.39; Si -1.41 -3.14 -1.67; Si 0.63 0.46 -3.78; Si -3.50 -0.68 -1.68; Ti -0.07 -1.99 -3.78; Ti 1.98 -2.98 2.46; Ti -2.15 0.50 -3.74; Ti -0.10 -4.32 0.45; Ti -0.09 0.62 4.41; Si -0.80 4.23 -1.67; Ti 4.04 1.76 -1.69; Ti -0.09 2.92 -3.73; Ti 4.03 -0.55 2.45; Si -3.58 1.89 2.48; Ti -4.23 1.76 -1.69; Ti -4.23 -0.56 2.45; Si 0.64 -1.82 4.55; Si 3.30 0.48 -3.77; Si 2.69 -1.97 -3.78; Si 4.76 -0.69 -1.69; Si -2.88 -1.96 -3.78; Si -4.95 -1.85 0.37; Ti -2.14 -1.84 4.49; Si 2.72 0.62 4.54; Si -2.88 0.60 4.49; Si 5.36 0.64 0.41; Si 0.64 3.06 4.45; Si 2.70 2.92 -3.77; Si -5.52 0.58 0.38; Si -2.88 2.94 -3.77; Si 4.70 1.90 2.45; Ti -2.12 3.05 4.41; Si 0.62 -4.42 -3.79; Si 3.30 -1.82 4.52; Si 1.25 -0.80 -5.85; Si -1.41 -0.78 -5.83; Si -0.82 1.67 -5.84; Ti -0.09 -4.25 4.42; Si -4.93 0.48 -3.78; Ti 1.97 1.64 -5.86; Ti -6.28 -0.70 -1.68; Si -0.81 -0.64 6.55; Si -0.82 -3.23 -5.85; Ti 1.99 -0.67 6.59; Si 1.25 1.77 6.57; Si -1.41 1.80 6.54; Si -4.92 -1.83 4.53; Ti 1.96 -3.25 -5.86; Si -3.49 1.65 -5.84; Si 5.37 0.61 4.49; Ti 4.02 -0.80 -5.86; Ti 6.07 0.49 -3.75; Si -5.53 0.61 4.51; Si 6.74 -0.36 2.46; Si 1.25 4.08 -5.85; Ti -4.20 -0.80 -5.86; Si -6.88 -0.55 2.42; Si -1.41 -3.09 6.56; Si 1.27 -3.12 6.59; Si -3.47 -0.67 6.59; Si 4.75 1.65 -5.85; Si -0.81 4.24 6.53; Ti -0.09 0.38 -7.90; Ti 4.04 1.77 6.58; Ti -4.19 1.77 6.58; Si 4.77 -0.68 6.57; Si 0.63 -2.06 -7.91; Si 2.70 0.36 -7.94; Si -2.87 0.38 -7.91; Si 0.63 2.82 -7.91; Ti -2.15 -2.06 -7.91; Ti -2.15 2.82 -7.90; Si 0.64 0.50 8.65; Si 3.29 -2.09 -7.94; Ti -0.08 -1.94 8.63; Ti -2.13 0.50 8.63; Si 6.80 -0.78 -5.83; Si 3.29 2.80 -7.94; Ti -6.25 -0.67 6.57; Ti -0.09 -4.51 -7.91; Ti -0.08 2.95 8.62; Si 3.31 0.49 8.66; Si 2.71 -1.96 8.66; Si -2.85 -1.94 8.65; Si 2.70 2.93 8.65; Si 5.36 0.38 -7.91; Si -2.85 2.94 8.64; Si -5.53 0.36 -7.94; Si 0.63 -4.39 8.65; Si -4.92 0.49 8.65; Si -0.82 -0.89 -9.97; Si -1.41 1.55 -9.97; Si 1.23 1.54 -10.00; Ti 1.98 -0.90 -10.05; Ti 6.09 0.50 8.63; Si -1.41 -3.34 -9.97; Si 1.23 -3.35 -10.00; Si -3.46 -0.91 -10.00; Si -0.82 3.99 -9.97; Si 1.26 -0.79 10.72; Si -1.41 -0.77 10.71; Si -0.80 1.67 10.71; Ti 4.02 1.54 -10.05; Ti -4.21 1.54 -10.05; Ti 1.98 1.66 10.74; Si 4.76 -0.91 -10.00; Si -0.80 -3.21 10.71; Si -3.48 1.66 10.72; Ti 1.98 -3.23 10.74; Ti 4.04 -0.79 10.74; Si 1.26 4.10 10.72; Ti -4.20 -0.79 10.74; Si 4.75 1.66 10.72; Ti -6.25 -0.90 -10.05; Si 0.53 0.27 -12.03; Ti -2.12 0.27 -12.03; Ti -0.10 -2.17 -12.03; Ti -0.10 2.71 -12.03; Si 3.40 0.06 -12.03; Si -2.76 -2.17 -12.03; Si 2.60 -2.38 -12.03; Si 2.60 2.51 -12.03; Si -2.76 2.71 -12.03; Si 6.81 -0.77 10.71; Ti -0.08 0.39 12.78; Si 0.64 -2.05 12.78; Si -4.83 0.06 -12.03; Si 2.71 0.36 12.82; Si -2.86 0.39 12.78; Si 0.64 2.83 12.78; Ti -2.14 -2.05 12.78; Ti -2.14 2.83 12.78; Si 3.30 -2.08 12.82; Ti 6.10 0.27 -12.03; Si 3.30 2.80 12.82; Ti -0.08 -4.50 12.78; Si 5.37 0.39 12.78; Si -5.52 0.36 12.82; Si -0.82 -0.89 -14.10; Ti 1.98 -0.90 -14.01; Si 1.23 1.54 -14.07; Si -1.41 1.55 -14.10; Si -7.70 0.27 -12.03; Si 1.23 -3.35 -14.07; Si -3.46 -0.90 -14.07; Si -1.41 -3.33 -14.10; Ti 4.02 1.54 -14.01; Si -0.82 3.99 -14.10; Ti -4.21 1.54 -14.01; Si 4.77 -0.90 -14.07; Ti -6.25 -0.90 -14.01"}, "run_times": ["relaxations with the learned potential PET-MAD, which propose the guest's sites, 3 runs (96 to 168 atoms): 131 to 512 s each on 16 vCPUs (AMD EPYC).", "r²SCAN relaxation, 9 runs (96 to 168 atoms): 70 to 655 s each on 8 vCPUs (AMD EPYC, Intel Xeon).", "r²SCAN single point, with a search for lower electronic states, in the DFT code, 2 runs (96 atoms): 284 to 979 s each on 8 vCPUs (AMD EPYC, Intel Xeon).", "PBEsol stresses of the perfect crystal, for its lattice, in the DFT code (6 atoms): 76 s on 16 vCPUs (AMD EPYC).", "PBEsol single point, with a search for lower electronic states, in the DFT code, 2 runs (96 atoms): 136 to 220 s each on 8 vCPUs (AMD EPYC).", "RPBE stresses of the perfect crystal, for its lattice, in the DFT code (6 atoms): 59 s on 16 vCPUs (AMD EPYC).", "RPBE single point, with a search for lower electronic states, in the DFT code, 2 runs (96 atoms): 115 to 164 s each on 8 vCPUs (AMD EPYC, Intel Xeon).", "r²SCAN single point, with a search for lower electronic states, in the DFT code, 2 runs (168 atoms): 30 to 74 s each on one H200.", "r²SCAN single point, with a search for lower electronic states, in the DFT code, 2 runs (168 atoms): 383 to 1,183 s each on 16 vCPUs (Intel Xeon).", "PBEsol single point, with a search for lower electronic states, in the DFT code (168 atoms): 264 s on 16 vCPUs (AMD EPYC).", "PBEsol single point, with a search for lower electronic states, in the DFT code, 2 runs (168 atoms): 18 to 33 s each on one H200.", "RPBE single point, with a search for lower electronic states, in the DFT code, 2 runs (168 atoms): 246 to 368 s each on 16 vCPUs (AMD EPYC, Intel Xeon).", "r²SCAN relaxation, in which at least one calculation stopped for want of memory, 5 runs: 290 to 1,983 s each on 8 vCPUs (AMD EPYC, AMD EPYC 9755, Intel Xeon).", "r²SCAN relaxation, 3 runs (168 atoms): 1,029 to 2,990 s each on 16 vCPUs (AMD EPYC, AMD EPYC 9755, Intel Xeon).", "r²SCAN relaxation, 2 runs (168 atoms): 37 to 48 s each on one H100.", "r²SCAN single point, with a search for lower electronic states, in the DFT code, 2 runs (168 atoms): 71 to 72 s each on one H100.", "PBEsol single point, with a search for lower electronic states, in the DFT code, 2 runs (168 atoms): 36 to 43 s each on one H100.", "RPBE single point, with a search for lower electronic states, in the DFT code, 2 runs (168 atoms): 31 to 33 s each on one H100.", "RPBE single point, with a search for lower electronic states, in the DFT code (168 atoms): 27 s on one H200."]}